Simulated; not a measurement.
{"formula": "MgAl2O4", "space_group": "Fd-3m", "property": "formation and cohesive energy", "units": {"formation energy": "eV per atom", "cohesive energy": "eV per atom"}, "notes": ["The measured volume is a single paper's, mostly at room temperature, and other papers' can differ from it by 1 or 2%.", "These energies are for 0 K, without zero-point motion, and without spin–orbit coupling unless their method names it.", "The starting structure is a measured one from the Crystallography Open Database, with 14 atoms in the primitive cell.", "A method without structure_from relaxed the crystal itself. Its time sums all of its runs on this crystal, with any search of magnetic orders. A method with structure_from starts from that ground state, whose runs its time leaves out, and so does one with relaxed_again_from, which then relaxes the crystal by its own method. Runs on elements and free atoms, which many crystals share, are mostly left out too. Machines differ, so like runs' times can differ severalfold. K-points are counted before symmetry."], "calculated": {"learned potentials": [{"method": "MACE-MPA-0 (a learned potential that was trained on PBE), at its own relaxed structure and not DFT's", "program": "UPET 0.3.1; MACE 0.3.16; ASE 3.30", "values": {"formation energy": -2.926}, "vCPU_hours": 0.93, "longest_run": "The learned potentials MACE-MPA-0, PET-MAD, PET-OMat and PET-OMATPES, relaxation in each (68 atoms): 82 s on 4 vCPUs (AMD EPYC)", "time_is_shared_with": ["PET-MAD", "PET-OMATPES", "PET-OMat"]}, {"method": "PET-MAD (a learned potential that was trained on r²SCAN), at its own relaxed structure and not DFT's", "program": "UPET 0.3.1; MACE 0.3.16; ASE 3.30", "values": {"formation energy": -3.26}, "vCPU_hours": 0.93, "longest_run": "The learned potentials MACE-MPA-0, PET-MAD, PET-OMat and PET-OMATPES, relaxation in each (68 atoms): 82 s on 4 vCPUs (AMD EPYC)", "time_is_shared_with": ["PET-OMATPES", "PET-OMat", "MACE-MPA-0"]}, {"method": "PET-OMat (a learned potential that was trained on PBE), at its own relaxed structure and not DFT's", "program": "UPET 0.3.1; MACE 0.3.16; ASE 3.30", "values": {"formation energy": -2.971}, "vCPU_hours": 0.93, "longest_run": "The learned potentials MACE-MPA-0, PET-MAD, PET-OMat and PET-OMATPES, relaxation in each (68 atoms): 82 s on 4 vCPUs (AMD EPYC)", "time_is_shared_with": ["PET-MAD", "PET-OMATPES", "MACE-MPA-0"]}, {"method": "PET-OMATPES (a learned potential that was trained on r²SCAN), at its own relaxed structure and not DFT's", "program": "UPET 0.3.1; MACE 0.3.16; ASE 3.30", "values": {"formation energy": -3.265}, "vCPU_hours": 0.93, "longest_run": "The learned potentials MACE-MPA-0, PET-MAD, PET-OMat and PET-OMATPES, relaxation in each (68 atoms): 82 s on 4 vCPUs (AMD EPYC)", "time_is_shared_with": ["PET-MAD", "PET-OMat", "MACE-MPA-0"]}], "the local density approximation": [{"method": "LDA", "program": "our DFT code", "notes": ["Its PAW files were made for PBE, and in tests two programs' LDA formation energies typically differed by 0.01 eV per atom, and by 0.02 in oxides."], "values": {"formation energy": -3.347}, "vCPU_hours": 0.026, "longest_run": "Our DFT code, LDA single point with band energies (14 atoms, 4×4×4 k-mesh, bands at 33 k-points): 11 s on 4 vCPUs (Intel Xeon)"}], "GGAs": [{"method": "BLYP", "program": "our DFT code", "values": {"formation energy": -3.165}, "vCPU_hours": 0.02, "longest_run": "Our DFT code, BLYP relaxation (14 atoms, 4×4×4 k-mesh, 7 steps): 6 s on 4 vCPUs (Intel Xeon)"}, {"method": "PBE", "program": "VASP 6.6.1", "values": {"formation energy": -2.952}}, {"method": "PBE", "program": "our DFT code", "values": {"formation energy": -2.951}, "vCPU_hours": 0.022, "longest_run": "Our DFT code, PBE single point (14 atoms, 7×7×7 k-mesh): 6 s on 4 vCPUs (Intel Xeon)"}, {"method": "PBEsol", "program": "our DFT code", "values": {"formation energy": -3.041}, "vCPU_hours": 0.022, "longest_run": "Our DFT code, PBEsol single point with band energies (14 atoms, 4×4×4 k-mesh, bands at 33 k-points): 10 s on 4 vCPUs (Intel Xeon)"}, {"method": "PBEsol", "program": "VASP 6.6.1", "values": {"formation energy": -3.05}}, {"method": "revPBE", "program": "our DFT code", "values": {"formation energy": -2.789}, "vCPU_hours": 0.026, "longest_run": "Our DFT code, revPBE single point with band energies (14 atoms, 4×4×4 k-mesh, bands at 33 k-points): 10 s on 4 vCPUs (Intel Xeon)"}, {"method": "RPBE", "program": "our DFT code", "values": {"formation energy": -2.77}, "vCPU_hours": 0.023, "longest_run": "Our DFT code, RPBE single point (14 atoms, 7×7×7 k-mesh): 6 s on 4 vCPUs (Intel Xeon)"}], "GGAs with dispersion forces": [{"method": "BEEF-vdW", "program": "VASP 6.6.1", "values": {"formation energy": -2.998}}, {"method": "optB86b-vdW", "program": "VASP 6.6.1", "values": {"formation energy": -3.178}}, {"method": "optB88-vdW", "program": "VASP 6.6.1", "values": {"formation energy": -3.294}}, {"method": "PBE+D3", "program": "our DFT code", "values": {"formation energy": -3.037}, "vCPU_hours": 0.022, "longest_run": "Our DFT code, PBE+D3 relaxation (14 atoms, 4×4×4 k-mesh, 5 steps): 6 s on 4 vCPUs (Intel Xeon)"}, {"method": "rev-vdW-DF2", "program": "VASP 6.6.1", "values": {"formation energy": -3.171}}, {"method": "revPBE+D3", "program": "our DFT code", "values": {"formation energy": -2.96}, "vCPU_hours": 0.028, "longest_run": "Our DFT code, revPBE+D3 single point (14 atoms, 7×7×7 k-mesh): 7 s on 4 vCPUs (Intel Xeon)"}, {"method": "rVV10", "program": "VASP 6.6.1", "values": {"formation energy": -3.168}}, {"method": "vdW-DF-cx", "program": "VASP 6.6.1", "values": {"formation energy": -3.119}}, {"method": "vdW-DF2", "program": "VASP 6.6.1", "values": {"formation energy": -3.342}}, {"method": "vdW-DF3-opt2", "program": "VASP 6.6.1", "values": {"formation energy": -3.205}}, {"method": "BEEF-vdW, with its ensemble's spread", "program": "VASP 6.6.1", "relaxed_again_from": "r²SCAN", "uncertainty_of_the_calculation": {"formation energy": 0.37}, "values": {"formation energy": -2.998}}], "meta-GGAs": [{"method": "LAK", "program": "VASP 6.6.1", "values": {"formation energy": -3.235}}, {"method": "MS2", "program": "VASP 6.6.1", "values": {"formation energy": -3.102}}, {"method": "revTPSS", "program": "VASP 6.6.1", "notes": ["In our tests this functional took one or more elements, which it isn't run on, to energies that seem too low by over 0.1 eV per atom. A compound could do the same."], "values": {"formation energy": -3.041}}, {"method": "r²SCAN", "program": "our DFT code", "values": {"formation energy": -3.254, "cohesive energy": 6.15}, "vCPU_hours": 0.024, "longest_run": "Our DFT code, r²SCAN single point (14 atoms, 4×4×4 k-mesh, spin-polarised): 8 s on 4 vCPUs (Intel Xeon)"}, {"method": "r²SCAN", "program": "VASP 6.6.1", "values": {"formation energy": -3.274, "cohesive energy": 6.15}}, {"method": "r²SCAN", "program": "ABINIT 10.8.3", "notes": ["With this program's PAW files, the formation energies of some oxides, nitrides and fluorides lay 0.04 to 0.07 eV per atom from another program's in tests."], "values": {"formation energy": -3.235}}, {"method": "r²SCAN+D3", "program": "our DFT code", "values": {"formation energy": -3.297}, "vCPU_hours": 0.027, "longest_run": "Our DFT code, r²SCAN+D3 single point (14 atoms, 4×4×4 k-mesh, spin-polarised): 7 s on 4 vCPUs (Intel Xeon)"}, {"method": "r²SCAN+D4", "program": "our DFT code", "values": {"formation energy": -3.308}, "vCPU_hours": 0.038, "longest_run": "Our DFT code, r²SCAN+D4 relaxation (14 atoms, 4×4×4 k-mesh, 4 steps): 11 s on 4 vCPUs (Intel Xeon)"}, {"method": "r²SCAN+rVV10", "program": "our DFT code", "values": {"formation energy": -3.305, "cohesive energy": 6.26}, "vCPU_hours": 0.037, "longest_run": "Our DFT code, r²SCAN+rVV10 relaxation (14 atoms, 4×4×4 k-mesh, 4 steps): 11 s on 4 vCPUs (Intel Xeon)"}, {"method": "SCAN", "program": "VASP 6.6.1", "values": {"formation energy": -3.311}}], "hybrid functionals": [{"method": "B3LYP", "program": "our DFT code", "values": {"formation energy": -3.336}, "vCPU_hours": 0.13, "longest_run": "Our DFT code, r²SCAN single point with band energies (14 atoms, 4×4×4 k-mesh, bands at 33 k-points): 15 s on 4 vCPUs (Intel Xeon)"}, {"method": "HSE06", "program": "our DFT code", "values": {"formation energy": -3.105}, "vCPU_hours": 0.34, "longest_run": "Our DFT code, HSE06 relaxation (14 atoms, 3×3×3 k-mesh, 4 steps): 60 s on 16 vCPUs (Intel Xeon)"}, {"method": "HSE06", "program": "VASP 6.6.1", "values": {"formation energy": -3.098}}, {"method": "HSE06+D3", "program": "our DFT code", "values": {"formation energy": -3.187}, "vCPU_hours": 0.16, "longest_run": "Our DFT code, HSE06+D3 relaxation (14 atoms, 3×3×3 k-mesh, 4 steps): 15 s on 16 vCPUs (Intel Xeon)"}, {"method": "HSEsol", "program": "our DFT code", "values": {"formation energy": -3.198}, "vCPU_hours": 0.45, "longest_run": "Our DFT code, HSEsol relaxation (14 atoms, 3×3×3 k-mesh, 4 steps): 87 s on 16 vCPUs (Intel Xeon)"}, {"method": "PBE0", "program": "our DFT code", "values": {"formation energy": -3.121}, "vCPU_hours": 0.18, "longest_run": "Our DFT code, PBE0 single point with band energies (14 atoms, 4×4×4 k-mesh, bands at 1 k-point): 20 s on 16 vCPUs (Intel Xeon)"}, {"method": "r²SCAN0", "program": "our DFT code", "values": {"formation energy": -3.325}, "vCPU_hours": 0.14, "longest_run": "Our DFT code, r²SCAN0 relaxation (14 atoms, 3×3×3 k-mesh, 4 steps): 15 s on 16 vCPUs (Intel Xeon)"}, {"method": "r²SCANh", "program": "our DFT code", "values": {"formation energy": -3.284}, "vCPU_hours": 0.12, "longest_run": "Our DFT code, r²SCANh relaxation (14 atoms, 3×3×3 k-mesh, 4 steps): 12 s on 16 vCPUs (Intel Xeon)"}], "the RPA": [{"method": "RPA", "program": "VASP 6.6.1", "structure_from": "r²SCAN", "uncertainty_of_the_calculation": {"formation energy": 0.03, "cohesive energy": 0.05}, "notes": ["The RPA's orbitals, r²SCAN's and not PBEsol's, were chosen here partly because they matched measured energies and volumes slightly better, in tests that may have included this crystal."], "values": {"formation energy": -3.36, "cohesive energy": 5.88}}], "quantum Monte Carlo and coupled clusters": [{"method": "AFQMC", "program": "Our DFT code; VASP 6.6.1", "structure_from": "r²SCAN", "uncertainty_of_the_calculation": {"cohesive energy": 0.07}, "notes": ["Our DFT code calculated the energy by auxiliary-field quantum Monte Carlo (AFQMC) for the structure that r²SCAN relaxed, in a supercell of 14 atoms at one k-point, with a basis made from PBEsol's orbitals. VASP carried it to the infinite crystal by the random-phase approximation (RPA) on Hartree–Fock orbitals."], "values": {"cohesive energy": 6.16}}, {"method": "diffusion Monte Carlo", "program": "QMCPACK 4.4.0; Quantum ESPRESSO 7.5", "structure_from": "r²SCAN", "uncertainty_of_the_calculation": {"cohesive energy": 0.07}, "values": {"cohesive energy": 6.11}, "notes_on_the_results": {"notes": ["The walks' statistics alone give an error of 0.014. In our tests this set-up bound four binary compounds of Mg or Al too weakly, by 0.05 to 0.12 eV per atom, so the cohesive energy of MgAl₂O₄ may be too low by about that much."]}}]}, "without_a_value": [{"methods": ["AM05 in VASP"], "why": "It ran, and gave no value of this that we count. Its report says: Elemental O couldn't be calculated in AM05, so there is no formation energy."}, {"methods": ["r²SCAN-L in VASP"], "why": "Our set-up doesn't run it."}, {"methods": ["OFR2 in VASP"], "why": "Our set-up doesn't run it."}]}